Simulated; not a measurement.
{"material": "amorphous SiO₂ on InSb", "family": "amorphous insulators on silicon, germanium and other cubic channels", "design": {"channel": "InSb", "host": "Si", "guest": null, "share": 0.1, "nitrogen": 0}, "what": "band alignment of amorphous SiO₂ and InSb(001), as the mean of 10 stacks", "method": "A stack is periodic, with two abrupt interfaces on InSb(001), and has no native oxide, interlayer, hydrogen or fixed charge. Both of the channel's faces end in In. The insulator has just enough extra anions to take the electrons of the faces' cut bonds. The insulator was melted and quenched between the faces by the learned potential PET-MAD, with every mass set to 25 u, under restraints that keep the channel whole, its back bonds free of anions, the anions apart and the film unpolarised. Then r²SCAN relaxed it for up to about eight steps at one k-point, with the channel's inner planes held, and lined up the two sides by the potentials at their atoms. The insulator's edges are medians over 6 cells of the glass alone, which PET-MAD quenched and r²SCAN relaxed. They are from PBE0 with 1/ε∞ of exact exchange, in one snapshot of PET-MAD's zero-point and 300 K vibrations. The channel's edges are HSE06's at r²SCAN's lattice, with the valence edge raised as spin–orbit coupling raises r²SCAN's. The code is our DFT code, but for the channel's lattice and spin–orbit shift and the glass's ε∞, which are VASP's. The optical permittivity is from r²SCAN in VASP.", "check_against_measurements": {"summary": "This method failed its check, against internal photoemission from one group on 12 channels and photoemission from seven groups on silicon. Between channels, a change in the insulator's conduction edge over the channel's valence edge was 0.68 eV off (root mean square), where 0.5 was allowed and predicting no change gives 0.70. A change of insulator was 0.69 eV off for electrons, against 0.64, and 0.87 for holes, against 0.92. Without silica, both were about twice as far off as predicting no change. Against internal photoemission, the conduction edges of insulators other than silica lay 0.5 eV too low on silicon, on average, and 0.5 eV too high on germanium. Barriers for holes were 0.7 eV too high on average, and Al₂O₃'s and HfO₂'s on silicon 0.9 to 2.3 eV too high. Nine of the alloy channels weren't compared, SiGe among them. The channel's gap, which the barrier for electrons subtracts, is unchecked, as are the density, the permittivity and the bonds.", "properties": {}}, "caveats": ["The potential feels no long-range field, and it sets where the ions near the interface end up, and so the interface's dipole. Melting eight pairs again in r²SCAN moved their mean barriers by up to 0.7 eV, and the standard errors leave that out.", "A stack has a gap if r²SCAN gives it over 0.3 eV at its one k-point. The others are averaged in, and the mean is unsound if they are the majority.", "By our own rule, a cell is partly crystallised if its cations' strongest Bragg peak is over half a perfect crystal's. Glassy ones have 0.15 to 0.4 of it, and some lie between.", "The hybrid's gaps of these glasses can miss those of real films by about 2 eV either way. Silica's is 9.9 eV against a measured 8.9 (Afanas'ev and Stesmans, 2000)."], "caution": "Some of these results are doubtful; see the notes after them.", "percent_of_stacks_with_a_gap": 70.0, "channel_gap_ev": 0.017, "values": {"electron_barrier_ev": 4.826, "hole_barrier_ev": 4.987, "insulator_gap_ev": 9.83, "density_g_cm3": 2.308, "optical_permittivity": 2.179}, "standard_errors_of_sampling": {"electron_barrier_ev": 0.186, "hole_barrier_ev": 0.17, "insulator_gap_ev": 0.192, "density_g_cm3": 0.033, "optical_permittivity": 0.02}, "standard_deviation_between_stacks_ev": 0.405, "with_the_glass_edges_from": {"r2scan": {"electron_barrier_ev": 3.623, "hole_barrier_ev": 2.499}, "hse06": {"electron_barrier_ev": 3.854, "hole_barrier_ev": 3.389}, "dielectric_dependent_pbe0_at_rest": {"electron_barrier_ev": 4.945, "hole_barrier_ev": 5.244}}, "partly_crystallised_but_counted_with_the_rest": {"stacks": "0 of 10", "cells_of_the_glass": "0 of 6"}, "definitions": "The barrier for holes is the channel's valence edge less the insulator's, and that for electrons is the insulator's conduction edge less the channel's. By our own rule, the glass's valence edge passes over one filled level for every 20 anions, which in oxides usually puts it 0.2 to 0.7 eV under the highest, and with nitrogen can put it further. Its conduction edge passes over up to as many empty levels that are spread over fewer than ten atoms.", "notes_on_the_results": {"caveats": ["The channel has next to no gap in this calculation, and any that the real one has would lower the barrier for electrons."]}, "run_times": ["r²SCAN and HSE06 on the channel's crystal in our DFT code (8 atoms): 59 s on 16 vCPUs (AMD EPYC).", "melt, quench and vibrations of the glass with PET-MAD, 6 runs (117 atoms): 2,438 to 2,602 s each on 4 vCPUs (AMD EPYC).", "r²SCAN relaxation of the glass in our DFT code, 6 runs (117 atoms): 114 to 294 s each on 16 vCPUs (AMD EPYC, Intel Xeon).", "levels of the glass in our DFT code, once with HSE06 and twice with dielectric-dependent PBE0, 6 runs (117 atoms): 205 to 374 s each on 16 vCPUs (AMD EPYC, Intel Xeon).", "melt and quench of the insulator on the channel with PET-MAD, 10 runs (301 atoms): 887 to 1,749 s each on 16 vCPUs (AMD EPYC, Intel Xeon).", "r²SCAN relaxation of the stack in our DFT code, 10 runs (301 atoms): 329 to 1,142 s each on 16 vCPUs (AMD EPYC, Intel Xeon)."]}